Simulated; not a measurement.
{"formula": "AgV2(PO4)3", "space_group": "R-3c", "property": "electric field gradients and quadrupole couplings", "method": {"name": "r²SCAN+U (U = 1 eV on V)", "program": "dft", "known_error": "In our tests on 74 crystals, none a known magnet or with a U, 83 quadrupole couplings lay typically 10% from the measured ones, but small ones can be far off, and in four salts with nearly degenerate d orbitals Fe's Mössbauer splittings were mostly 1.6 to 3 times too large."}, "notes": ["The gradients are for atoms at rest. Vzz is the tensor's principal value of largest size. A coupling is the size of eQVzz/h, for the isotope's tabulated quadrupole moment Q (Stone, IAEA, INDC(NDS)-0833, 2021). A site's number counts its element's sites in the structure's order.", "The gradients are those of the magnetic state, whose order, uneven filling of the orbitals or slight distortion can give a site a gradient or an asymmetry that the structure's symmetry forbids. Where it makes a site's atoms differ, the largest is given. An NQR line leaves out the hyperfine field of that order, which would split it.", "The remaining notes are on the crystal's structure and ground state.", "r²SCAN+U can choose the wrong magnetic order, or give one to a crystal that really has none.", "A U can give moments to a compound with one d electron that really has none, as it does the metal SrVO₃, and VO₂, whose ions really pair."], "caution": "The crystal's structure or ground state is in some doubt; see the notes after the results.", "values": {"sites": {"Ag": {"Vzz_1e21_V_per_m2": -5.66, "asymmetry": 0.0}, "V": {"Vzz_1e21_V_per_m2": -10.9, "asymmetry": 0.0, "Vzz_axis": "along c", "isotope": "51V", "quadrupole_coupling_size_MHz": 13.7, "highest_NQR_line_MHz": 2.93}, "P": {"Vzz_1e21_V_per_m2": 0.9, "asymmetry": 0.25}, "O1": {"Vzz_1e21_V_per_m2": 9.44, "asymmetry": 0.29, "isotope": "17O", "quadrupole_coupling_size_MHz": 5.84, "highest_NQR_line_MHz": 1.73}, "O2": {"Vzz_1e21_V_per_m2": 10.0, "asymmetry": 0.14, "isotope": "17O", "quadrupole_coupling_size_MHz": 6.21, "highest_NQR_line_MHz": 1.85}}}, "structure": {"cell": {"a": 8.458, "c": 21.813}, "sites": [["Ag", "6b", 0, 0, 0], ["V", "12c", 0, 0, 0.146], ["P", "18e", 0.2863, 0, 0.25], ["O", "36f", 0.0281, 0.1914, 0.9099], ["O", "36f", 0.0287, 0.201, 0.1922]], "relaxed_in": "r²SCAN+U (U = 1 eV on V)", "starting_structure": "a guess, made by putting other elements into another crystal's structure, and relaxing or resizing it with learned potentials"}, "ground_state": {"method": "r²SCAN+U", "program": "dft", "energy_above_hull_meV_per_atom": 0, "magnetic_order": "antiferromagnetic"}, "notes_on_the_results": {"notes": ["By Löwdin's projections, V's d orbitals hold 3.04 electrons, and dxy + dx²−y² − (dxz + dyz)/2 − dz² is −0.61, with z along the axis of Vzz. These counts move charge from anions to cations, so they compare only between sites with like neighbours, and to about 0.03 electron. A positive imbalance makes Vzz more positive, but uneven p orbitals, which aren't counted, often outweigh it.", "The remaining notes are on the crystal's structure and ground state.", "The electrons with a U may settle in several states, and this is the lowest that a search found in this cell."]}, "run_times": {"this_property": ["r²SCAN+U single point with electric field gradients (36 atoms, 108 k-points, spin-polarised): 38 s on 16 vCPUs (AMD EPYC).", "r²SCAN+U single point (36 atoms, 108 k-points, spin-polarised): 46 s on 16 vCPUs (AMD EPYC).", "Together these used 22 vCPU-minutes."]}}